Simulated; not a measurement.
{"formula": "Ge5Te4S", "space_group": "Imm2", "property": "Seebeck coefficient against doping and temperature", "of": {"carriers": "electrons"}, "method": {"name": "Boltzmann equation at a constant relaxation time, on r²SCAN's bands with spin–orbit coupling and without rVV10", "program": "The DFT code and BoltzTraP2 26.3.1", "known_error": "In our tests on 18 doped crystals with gaps under 1 eV in r²SCAN, it missed 76 measured coefficients by 24 μV/K in the median, and nine in ten by under 100. Our checks add no k-points between the lines that a note describes, so a value can occasionally be off by several times what they show, above all where many bands cross near an edge, as in a supercell."}, "notes": ["The undoped values hang on the gap, and the coefficient above all on the assumption that electrons and holes have the same relaxation time. At 300 K they hold only for a perfect crystal, since a real one's defects can outnumber so few carriers.", "Each mass is that of one parabolic band with as many electrons and the same conductivity or Seebeck coefficient. Those are of the electrons alone, and count the undoped crystal's own among them.", "The values without an axis are for grains of all orientations side by side.", "While one sign of carrier conducts, the coefficient depends on how the relaxation time changes with energy, and not on its length. The second set of values has scattering in proportion to the density of states, which in doped crystals missed measurements by more, nearly always falling short, and sometimes had the wrong sign.", "Doping only moves the Fermi level in the static crystal's bands, which is crude at 10²¹ per cm³. Phonon drag and polarons are left out, and whether the crystal can be so doped or so heated isn't calculated."], "caution": "Some of these results are doubtful; see the notes after them.", "structure": {"cell": {"a": 4.07, "b": 29.217, "c": 4.345}, "sites": [["Ge", "2a", 0, 0, 0], ["Ge", "4d", 0, 0.2, 0.0633], ["Ge", "4d", 0, 0.4055, 0.0676], ["Te", "4d", 0, 0.099, 0.1328], ["Te", "4d", 0, 0.3021, 0.1307], ["S", "2b", 0, 0.5, 0.1501]], "relaxed_in": "r²SCAN+rVV10", "starting_structure": "a calculated one from the Alexandria database"}, "values": {"net_doping_per_cm3": [1e+18, 1e+19, 1e+20, 1e+21], "seebeck_coefficient_microvolt_per_K": {"300 K": [-464, -278, -121, -57], "600 K": [71, -303, -224, -111], "900 K": [84, -22, -275, -156]}, "seebeck_coefficient_with_scattering_by_density_of_states_microvolt_per_K": {"300 K": [-361, -210, -66, -18], "600 K": [223, -34, -136, -42], "900 K": [154, 132, -116, -70]}, "seebeck_coefficient_by_axis_microvolt_per_K": {"a": {"300 K": [-452, -273, -123, -46], "600 K": [160, -246, -209, -89], "900 K": [137, 53, -238, -131]}, "b": {"300 K": [-470, -276, -112, -68], "600 K": [-114, -371, -248, -130], "900 K": [53, -83, -316, -176]}, "c": {"300 K": [-474, -287, -125, -53], "600 K": [42, -308, -215, -102], "900 K": [26, -73, -268, -148]}}, "conductivity_over_relaxation_time_1e18_per_ohm_m_s": {"300 K": [0.076, 0.74, 6.3, 63], "600 K": [0.46, 0.74, 6.1, 62], "900 K": [2.4, 2.3, 6.4, 62]}, "conductivity_over_relaxation_time_by_axis_1e18_per_ohm_m_s": {"a": {"300 K": [0.09, 0.85, 7.2, 58], "600 K": [0.71, 0.88, 6.7, 55], "900 K": [3.3, 3.0, 6.5, 52]}, "b": {"300 K": [0.071, 0.7, 5.6, 80], "600 K": [0.27, 0.67, 5.9, 81], "900 K": [2.1, 2.1, 7.1, 84]}, "c": {"300 K": [0.068, 0.67, 6.1, 51], "600 K": [0.41, 0.68, 5.7, 51], "900 K": [1.9, 1.9, 5.6, 50]}}, "undoped_seebeck_coefficient_microvolt_per_K": {"300 K": 252, "600 K": 146, "900 K": 95}, "undoped_seebeck_coefficient_with_scattering_by_density_of_states_microvolt_per_K": {"300 K": 443, "600 K": 230, "900 K": 155}, "undoped_seebeck_coefficient_by_axis_microvolt_per_K": {"a": {"300 K": 358, "600 K": 215, "900 K": 145}, "b": {"300 K": -207, "600 K": -12, "900 K": 68}, "c": {"300 K": 255, "600 K": 116, "900 K": 37}}, "undoped_conductivity_over_relaxation_time_1e18_per_ohm_m_s": {"300 K": 0.012, "600 K": 0.5, "900 K": 2.5}, "undoped_conductivity_over_relaxation_time_by_axis_1e18_per_ohm_m_s": {"a": {"300 K": 0.021, "600 K": 0.79, "900 K": 3.4}, "b": {"300 K": 0.0049, "600 K": 0.26, "900 K": 2.1}, "c": {"300 K": 0.011, "600 K": 0.43, "900 K": 1.9}}, "undoped_carriers_of_each_sign_per_cm3": {"300 K": 4.1e+16, "600 K": 2.2e+18, "900 K": 1.3e+19}, "fermi_level_above_the_conduction_band_bottom_eV": {"300 K": [-0.07, -0.01, 0.08, 0.29], "600 K": [-0.16, -0.09, 0.04, 0.27], "900 K": [-0.18, -0.16, -0.02, 0.25]}, "conductivity_mass_in_electron_masses": {"300 K": [0.37, 0.38, 0.45, 0.45], "600 K": [0.44, 0.44, 0.46, 0.45], "900 K": [0.46, 0.46, 0.46, 0.45]}, "seebeck_mass_in_electron_masses": {"300 K": [0.84, 0.85, 0.98, 1.9], "600 K": [1.1, 1.1, 1.3, 2.0], "900 K": [1.5, 1.5, 1.6, 2.2]}, "highest_power_factor_over_relaxation_time_1e10_W_per_m_K2_s": {"300 K": 21, "600 K": 77, "900 K": 150}, "doping_at_that_power_factor_per_cm3": {"300 K": 1e+21, "600 K": 1e+21, "900 K": 1e+21}, "seebeck_coefficient_at_that_power_factor_microvolt_per_K": {"300 K": -57, "600 K": -111, "900 K": -156}, "with_a_coefficient_of_at_least_100_microvolt_per_K": {"highest_power_factor_over_relaxation_time_1e10_W_per_m_K2_s": {"300 K": 9.6}, "doping_at_that_power_factor_per_cm3": {"300 K": 2e+20}, "seebeck_coefficient_at_that_power_factor_microvolt_per_K": {"300 K": -101}}, "gap_of_these_bands_eV": 0.27}, "ground_state": {"method": "r²SCAN+rVV10", "program": "dft", "energy_above_hull_meV_per_atom": 73, "magnetic_order": "none"}, "notes_on_the_results": {"notes": ["The undoped crystal's own electrons and holes change the coefficient by 10 μV/K or more up to 10¹⁹ per cm³ at 600 K and up to 10²⁰ at 900 K, and the second set's often at heavier doping and lower temperature too. Those values, of which some even have their sign reversed, hang on the gap, and on giving electrons and holes the same relaxation time. r²SCAN usually makes a gap too narrow.", "The bands have a gap of 0.27 eV, against a gap of 0.34 eV without spin–orbit coupling.", "The sums count the calculated bands' states within 1.2 eV of the band edges, with BoltzTraP2's limit on the Fermi function's argument (fd._FD_XMAX) set to 60. For the second set, our script finds the mean squared velocity at each energy in bins of 0.005 meV, on up to eight randomly shifted k-meshes.", "BoltzTraP2 interpolated the bands from 2,708 k-points that symmetry leaves distinct, and misses further points near the edges by about 3 meV. The crystal's lattice planes lie up to 14.6 Å apart, so each k-point near a band edge was put on a line of 16 across the zone, at right angles to those planes. As a check, the sums were repeated with lines of half as many, and with a Fourier series that is smoother from one line to the next, and on a coarser mesh of the interpolated bands, each time with other random shifts. That changes the given tables of Seebeck coefficients and conductivities by 4% or less, with a coefficient's size taken as at least 86 μV/K and at most 500.", "The highest power factor is sought among the dopings of 10¹⁷ to 10²¹ per cm³ that give the coefficient the carriers' own sign, and leave the Fermi level within 0.5 eV of the gap. At 300, 600 and 900 K it is still rising at one of those limits. At 300 K its coefficient is under 100 μV/K in size, so the carriers' own conduction of heat would leave a poor thermoelectric.", "The remaining notes are on the crystal's structure and ground state.", "In r²SCAN+rVV10, a gap as narrow as this crystal's is often half the real one, or less."]}, "run_times": {"this_property": ["r²SCAN single point, 2 runs (10 atoms): 12 s (49 k-points) and 18 s (192 k-points) on 4 vCPUs (AMD EPYC).", "r²SCAN single point with band energies (10 atoms, 120 k-points, bands at 128 k-points): 17 s on 16 vCPUs (AMD EPYC).", "r²SCAN single point with band energies, 2 runs (10 atoms, 120 k-points): 21 s (bands at 48 k-points) and 24 s (bands at 63 k-points) on 4 vCPUs (AMD EPYC).", "r²SCAN+SOC single point with band energies, 5 runs (10 atoms, 96 k-points): from 26 s (bands at 44 k-points) to 2.3 min (bands at 255 k-points) on 16 vCPUs (AMD EPYC), summing to 6.4 min.", "r²SCAN+SOC single point with band energies, 8 runs (10 atoms, 96 k-points, bands at 248 k-points): 1.9 to 6.2 min each on 16 vCPUs (Intel Xeon), summing to 27 min.", "BoltzTraP2, band interpolation and Boltzmann transport, 4 runs (10 atoms, 28 bands): from 89 s (1,794 irreducible k-points) to 2.9 min (2,708 irreducible k-points) on 4 vCPUs (AMD EPYC), summing to 9.2 min.", "Together these used 9.7 vCPU-hours."]}}